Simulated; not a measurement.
{"formula": "GdRh2Si2", "space_group": "I4/mmm", "property": "sound speeds, the Debye temperature, and rough estimates of the thermal conductivity", "method": {"name": "Christoffel's equation for sound, starting from the crystal as relaxed in vdW-DF3-opt2", "program": "VASP 6.6.1", "run_in": "vdW-DF3-opt2", "by_quantity": ["Debye temperature, longitudinal speed of sound, transverse speed of sound: vdW-DF3-opt2, from the elastic constants"], "in_general": "The elastic constants, from strained cells in the ground state's own method, give the speeds and the Debye temperature. Cahill's model gives the conductivity of a glass, and Slack's formula a rough one for the crystal, with no scattering calculated and the anharmonicity guessed from Poisson's ratio. In our test on 51 measured crystals, with r²SCAN's elastic constants, Slack's was typically off by a factor of 2.6, either way. The ground state's own program gives the stresses. Our own scripts fit the elastic constants to them, and apply the published formulas."}, "structure": {"cell": {"a": 4.05, "c": 10.006}, "sites": [["Gd", "2a", 0, 0, 0], ["Rh", "4d", 0, 0.5, 0.25], ["Si", "4e", 0, 0, 0.3776]], "relaxed_in": "vdW-DF3-opt2", "starting_structure": "a calculated one from the Materials Project"}, "values": {"longitudinal_sound_speed_of_a_polycrystal_in_km/s": 5.75, "shear_sound_speed_of_a_polycrystal_in_km/s": 3.3, "Debye_mean_of_the_sound_speeds_in_km/s": 3.65, "highest_sound_speed_in_any_direction_in_km/s": 6.11, "lowest_sound_speed_in_any_direction_in_km/s": 2.87, "acoustic_impedance_of_a_polycrystal_in_MRayl": 48.8, "Debye_temperature_from_the_elastic_constants_in_K": 428, "least_lattice_thermal_conductivity_at_300_K_by_Cahill's_model_in_W/(m_K)": 0.94, "lattice_thermal_conductivity_at_300_K_by_Slack's_formula_in_W/(m_K)": null}, "notes_on_the_results": {"notes": ["Sound, from the elastic constants by VASP's vdW-DF3-opt2: in a polycrystal 5.75 km/s lengthwise and 3.30 in shear, from a bulk modulus of 157 GPa, a shear modulus of 92.3 GPa and a density of 8.48 g/cm³. Its acoustic impedance is 48.8 MRayl.", "The three waves' speeds in km/s are 5.53, 3.87 and 3.35 along a; 5.52, 3.35 and 3.35 along c. Over all directions they range from 2.87 to 6.11.", "Debye temperature: 428 K, from a mean speed of 3.65 km/s, which is over the single crystal's directions and weights the slowest waves most.", "Cahill's model gives 0.94 W/(m K) at 300 K for the conductivity that its lattice would have as a glass, which is roughly the least that it could have.", "In vdW-DF3-opt2 it is a metal, whose electrons carry and scatter heat, so Slack's estimate is left out."]}, "run_times": {"this_calculation": ["The learned potential PET-OMat, finite-difference Hessian to precondition DFT's relaxation, 5 runs (10 atoms): 11 to 13 s each on 4 vCPUs (AMD EPYC), summing to 60 s.", "VASP, vdW-DF3-opt2 relaxation in a fixed cell for the elastic constants, 5 runs (10 atoms, 1,176 k-points, spin-polarised): from 11 min (2 steps) to 83 min (3 steps) on 16 vCPUs, summing to 3.6 h.", "Together these used 57 vCPU-hours."]}}